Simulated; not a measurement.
{"formula": "C4H6S3", "space_group": "P2_1/c", "property": "effective masses", "method": {"name": "r²SCAN+rVV10 without spin–orbit coupling or phonons, as the bare bands' conductivity masses, averaged over each edge's carriers at 300 K", "program": "The DFT code and BoltzTraP2 26.3.1"}, "notes": ["A carrier's mass is the harmonic mean over directions.", "The distance to the next band is the least at one k-point, among the states within 0.1 eV of the edge.", "Values are capped at 50 mₑ. A heavier mass is only rough, and the interpolation's noise can make it far too light.", "Coordinates of k are in the reciprocal axes of the conventional cell.", "The remaining notes are on the crystal's structure and ground state.", "In a crystal of molecules, the gap in r²SCAN+rVV10 was typically 35 to 45% narrower than by G₀W₀ in our tests."], "caution": "Some of these results are doubtful; see the notes after them.", "values": {"electron_mass_mₑ": 3.6, "electron_masses_by_direction_mₑ": {"along a": 1.6, "along b": 4.9, "normal to the ab plane": "over 50"}, "electron_density_of_states_mass_mₑ": 6.1, "effective_density_of_conduction_states_at_300_K_per_cm3": 3.8e+20, "conduction_bottom_at": "zone-boundary point k = (0.5, 0, −1)", "distance_to_the_next_conduction_band_eV": 0.0, "hole_mass_mₑ": 7.9, "hole_masses_by_direction_mₑ": {"at 9° from the normal to the ab plane": 6.1, "along b": 6.7, "at 9° from a": 16}, "hole_density_of_states_mass_mₑ": 11, "effective_density_of_valence_states_at_300_K_per_cm3": 9.5e+20, "valence_top_at": "near k = (0, 0, 0.22)", "distance_to_the_next_valence_band_eV": 0.0}, "structure": {"cell": {"a": 5.894, "b": 10.232, "c": 11.877, "beta": 120.34}, "sites": [["C", "4e", 0.0033, 0.0209, 0.2988], ["C", "4e", 0.1672, 0.0632, 0.24], ["C", "4e", 0.2102, 0.545, 0.6662], ["C", "4e", 0.3665, 0.6937, 0.8975], ["H", "4e", 0.0326, 0.6024, 0.1529], ["H", "4e", 0.0248, 0.5885, 0.5921], ["H", "4e", 0.0611, 0.1418, 0.1705], ["H", "4e", 0.1865, 0.0185, 0.7754], ["H", "4e", 0.314, 0.5086, 0.6181], ["H", "4e", 0.3543, 0.1041, 0.315], ["S", "4e", 0.1609, 0.6007, 0.9281], ["S", "4e", 0.4202, 0.6766, 0.769], ["S", "4e", 0.4673, 0.1869, -0.0034]], "relaxed_in": "r²SCAN+rVV10", "starting_structure": "a measured one from the Crystallography Open Database"}, "ground_state": {"method": "r²SCAN+rVV10", "program": "dft", "energy_above_hull_meV_per_atom": 113, "magnetic_order": "none"}, "notes_on_the_results": {"notes": ["Electrons, whose edge lies at the zone-boundary point k = (0.5, 0, −1): 1.58 mₑ along a, 4.86 along b and 160 normal to the ab plane, with a harmonic mean of 3.55. Their density-of-states mass, with all bands and valleys, is 6.12 mₑ. At the edge's own wavevector, the next band lies 0.02 eV higher. Among the states within 0.1 eV of the edge, that vertical distance falls to zero.", "HSE06 puts the valence top at Γ, so the holes' masses may differ from these."], "on_the_method": {"known_error": "We have no test on crystals of molecules or on bands as narrow as its electrons' and holes', whose masses depend strongly on the functional, and whose real carriers often hop as small polarons."}}, "run_times": {"this_property": ["r²SCAN+rVV10 single point with band energies, 7 runs (52 atoms, 16 k-points): from 8 s (bands at 2 k-points) to 52 s (bands at 320 k-points) on 16 vCPUs, summing to 3.2 min.", "BoltzTraP2, band interpolation and Boltzmann transport (52 atoms, 12 bands, 498 irreducible k-points): 19 s on 4 vCPUs (AMD EPYC).", "Together these used 52 vCPU-minutes."]}}